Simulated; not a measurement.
{"formula": "Cu2MgSe2", "space_group": "Pnnm", "property": "effective masses", "method": {"name": "r²SCAN without spin–orbit coupling or phonons, as the bare bands' conductivity masses, averaged over each edge's carriers at 300 K", "program": "Our DFT code and BoltzTraP2 26.3.1"}, "notes": ["A carrier's mass is the harmonic mean over directions.", "The distance to the next band is the least at one k-point, among the states within 0.1 eV of the edge.", "The remaining notes are on the crystal's structure and ground state.", "r²SCAN puts Cu's and Ag's filled d levels too high, so such a compound's gap is typically 0.6 to 1.1 eV too narrow, and can close."], "caution": "Some of these results are doubtful; see the notes after them.", "structure": {"cell": {"a": 6.532, "b": 7.006, "c": 3.952}, "sites": [["Cu", "4g", 0.1183, 0.363, 0], ["Mg", "2a", 0, 0, 0], ["Se", "4g", 0.2654, 0.6831, 0]], "relaxed_in": "r²SCAN", "starting_structure": "a calculated one from the Alexandria database"}, "values": {"electron_mass_mₑ": 0.086, "electron_masses_by_direction_mₑ": {"along a": 0.078, "along c": 0.089, "along b": 0.091}, "electron_density_of_states_mass_mₑ": 0.079, "effective_density_of_conduction_states_at_300_K_per_cm3": 5.6e+17, "conduction_bottom_at": "Γ", "distance_to_the_next_conduction_band_eV": 1.35, "hole_mass_mₑ": 1.2, "hole_masses_by_direction_mₑ": {"along b": 0.9, "along c": 1.3, "along a": 1.5}, "hole_density_of_states_mass_mₑ": 1.5, "effective_density_of_valence_states_at_300_K_per_cm3": 4.4e+19, "valence_top_at": "Γ", "distance_to_the_next_valence_band_eV": 0.0}, "ground_state": {"method": "r²SCAN", "program": "our DFT code", "energy_above_hull_meV_per_atom": 79, "magnetic_order": "none"}, "repeats": [{"of": "a calculation of effective masses", "report": ["Carrier masses, on the structure that our DFT code relaxed, by BoltzTraP2 on VASP's bands in r²SCAN without spin–orbit coupling, whose gap is 0.52 eV. They are averaged over the carriers in all of a band edge's valleys at 300 K, with one relaxation time.", "Electrons, whose edge lies at Γ: 0.076 mₑ along a, 0.087 along c and 0.089 along b, with a harmonic mean of 0.084. Their density-of-states mass, with all bands and valleys, is 0.077 mₑ. At the edge's own wavevector, the next band lies 1.46 eV higher. Among the states within 0.1 eV of the edge, that vertical distance falls to about 1.36 eV.", "Holes, whose edge lies at Γ: 0.91 mₑ along b, 1.26 along c and 1.48 along a, with a harmonic mean of 1.17. Their density-of-states mass, with all bands and valleys, is 1.48 mₑ. At the edge's own wavevector, the next band lies 0.03 eV lower. Among the states within 0.1 eV of the edge, that vertical distance falls to zero.", "Each run chooses its own uniform k-mesh, which here has 300 points, so part of any difference from another run may be the mesh's."], "run_times": {"this_calculation": ["BoltzTraP2, band interpolation and Boltzmann transport (10 atoms, 6 bands, 514 irreducible k-points): 27 s on 4 vCPUs (AMD EPYC)."]}}], "notes_on_the_results": {"notes": ["The gap of these bands, 0.54 eV, is well under HSE06's with spin–orbit coupling, 1.08, so a light band's mass is probably too light."], "on_the_method": {"known_error": "These bands' gap is far from HSE06's, which our tests don't cover, and a light band's mass can then be off by a factor of two or more."}}, "run_times": {"this_property": ["Our DFT code, r²SCAN single point with band energies, 2 runs (10 atoms, 128 k-points): 10 s (bands at 1 k-point) and 17 s (bands at 63 k-points) on 4 vCPUs (AMD EPYC).", "Our DFT code, r²SCAN single point with band energies, 5 runs (10 atoms, 128 k-points): from 9 s (bands at 146 k-points) to 14 s (bands at 320 k-points) on 16 vCPUs (AMD EPYC), summing to 57 s.", "BoltzTraP2, band interpolation and Boltzmann transport (10 atoms, 5 bands, 520 irreducible k-points): 22 s on 4 vCPUs (AMD EPYC).", "Together these used 18 vCPU-minutes."]}}